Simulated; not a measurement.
{"formula": "Cs3ReCl8", "space_group": "P6_3mc", "property": "Bader charges", "method": {"name": "r²SCAN+rVV10, with Bader's analysis of the density", "program": "our DFT code", "known_error": "In our tests on over 100 crystals, our DFT code's and VASP's mean charges of an element differed by 0.01 e in the median, and by about 0.3 e at most, in perchlorates, where our DFT code's match a calculation with all the electrons."}, "notes": ["Sites are numbered by element in the order of the structure's list, and are given only where an element's atoms differ by 0.05 e or more.", "A Bader charge is not an oxidation state: in a salt it's usually smaller, and in an alloy it also counts how the atoms share the space.", "Our own script averages the atoms' charges, and gives any maximum of the density on a bond between two like atoms of a non-metal or metalloid to those atoms.", "The values leave out spin–orbit coupling.", "The remaining notes are on the crystal's structure and ground state.", "The ground state's two gaps alone don't show whether spin–orbit coupling has inverted the bands.", "Without a U, the gap in r²SCAN+rVV10 of a compound with moments on an open d shell can be several times too narrow.", "The magnetic orders were compared without spin–orbit coupling, which is strong on Re, and can change which is lowest.", "r²SCAN+rVV10 can choose the wrong magnetic order, or give one to a crystal that really has none."], "caution": "The crystal's structure or ground state is in some doubt; see the notes after the results.", "structure": {"cell": {"a": 9.997, "c": 8.815}, "sites": [["Cs", "6c", 0.1532, 0.8468, 0], ["Re", "2b", "1/3", "2/3", 0.4455], ["Cl", "2a", 0, 0, 0.2524], ["Cl", "2b", "1/3", "2/3", 0.9248], ["Cl", "6c", 0.2246, 0.7754, 0.601], ["Cl", "6c", 0.4437, 0.5563, 0.2944]], "relaxed_in": "r²SCAN+rVV10", "starting_structure": "a calculated one from the Alexandria database"}, "values": {"mean_charges_e": {"Cs": 0.87, "Re": 1.97, "Cl": -0.57}, "charges_of_unlike_sites_e": {"Cl1": -0.85, "Cl2": -0.64, "Cl3": -0.51, "Cl4": -0.52}, "mean_basin_volumes_Å3": {"Cs": 37.9, "Re": 12.6, "Cl": 31.6}}, "ground_state": {"method": "r²SCAN+rVV10", "program": "our DFT code", "energy_above_hull_meV_per_atom": 83, "magnetic_order": "ferromagnetic", "kind_of_order_is_decided_in_this_method": false}, "notes_on_the_results": {"notes": ["The remaining notes are on the crystal's structure and ground state.", "The magnetic order is undecided, since the lowest states are too close to rank with confidence."]}, "run_times": {"this_property": ["Our DFT code, r²SCAN+rVV10 single point with Bader charges (24 atoms, 80 k-points, spin-polarised): 1.7 min on 16 vCPUs (Intel Xeon)."]}}